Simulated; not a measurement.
{"formula": "Hf3ZnN", "space_group": "Cmcm", "property": "surface energy and work function", "of": {"face": "(0 0 1)", "terminations": ["Hf, with N at 0.41 Å beneath it as cut", "HfZn, with Hf at 1.78 Å beneath it as cut"]}, "method": {"name": "r²SCAN on a slab", "program": "dft", "known_error": "In our r²SCAN tests, work functions were 0.2 eV too low on average and up to 0.7 (37 faces of 16 crystals), and five elements' mean surface energies within 21% of measurement; compounds' are untested."}, "notes": ["The surface stress is rough: in our test on one face of a metal, it went from 0.8 to 1.9 N/m with the mesh and the thickness.", "The cut breaks 26.9 Hf–Hf (3.14 to 3.56 Å), 16.1 Hf–Zn (2.81 to 2.92 Å) and 5.4 Hf–N (2.26 Å) bonds per nm², for the two new faces together.", "The slab's two sides differ, so its energy and stress are their means, and any pair of numbers is in the order of the terminations.", "The slab is bare and stoichiometric. A learned potential (PET-OMat) chose its cut and starting positions, from which r²SCAN relaxed it, with its middle held. A reconstruction may have been missed, and no other thickness was tried.", "The values leave out spin–orbit coupling."], "structure": {"cell": {"a": 3.314, "b": 11.222, "c": 8.762}, "sites": [["Hf", "4c", 0, 0.0483, 0.25], ["Hf", "8f", 0, 0.3713, 0.0468], ["Zn", "4c", 0, 0.7463, 0.25], ["N", "4a", 0, 0, 0]], "relaxed_in": "r²SCAN", "starting_structure": "a calculated one from the Materials Project", "slab": {"atoms": 20, "thickness_A": 17.5, "surface_cell": {"a": 3.31, "b": 5.85, "gamma": 73.5}}}, "values": {"mean_surface_energy_J_per_m2": 2.15, "work_function_eV": [3.55, 3.92], "mean_tensile_surface_stress_averaged_over_directions_N_per_m": 3.0, "outer_atoms_move_out_from_slab_middle_A": [{"Hf": -0.09}, {"Hf": -0.1, "Zn": 0.08}]}, "ground_state": {"method": "r²SCAN", "program": "dft", "energy_above_hull_meV_per_atom": 0, "magnetic_order": "none"}, "run_times": {"this_property": ["The learned potential PET-OMat, first guess at the structure, which DFT may not use (10 atoms): 10 s on 4 vCPUs (AMD EPYC).", "The learned potential PET-OMat, screening and relaxations of candidate slabs, 3 runs (at most 112 atoms): from 42 s (1 face) to 2.5 min (14 faces) on 16 vCPUs, summing to 4.0 min.", "r²SCAN relaxation in a fixed cell, 3 runs (cell with vacuum): from 38 s (30 atoms, 55 k-points, 5 steps) to 83 s (50 atoms, 25 k-points, 6 steps) on 16 vCPUs (AMD EPYC), summing to 3.1 min.", "r²SCAN single point, 4 runs: from 76 s (10 atoms, 1,360 k-points) to 4.8 min (50 atoms, 56 k-points, cell with vacuum) on 4 vCPUs, summing to 9.2 min.", "r²SCAN single point, 2 runs (cell with vacuum): 51 s (30 atoms, 119 k-points) and 84 s (20 atoms, 170 k-points) on 16 vCPUs (AMD EPYC).", "Together these used 3.1 vCPU-hours.", "These runs were for 3 cuts of its faces together."]}}